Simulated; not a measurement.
{"formula": "AlICl6", "space_group": "P2_1", "property": "band gap", "method": {"name": "HSE06, without phonons or spin–orbit coupling, but for the values that name the coupling", "program": "dft", "known_error": "In our tests on 150 semiconductors to which it gave 1 to 4 eV, HSE06 missed the measured gap by 0.3 eV on average, and was up to about 1 eV too narrow in ionic ones."}, "notes": ["HSE06's band edges were sought on its k-mesh, at points where the ground state's bands lie at or near their edges, and where its own levels pointed to a narrower gap. So a place that symmetry doesn't fix is usually taken from those bands, and is only rough.", "The change that spin–orbit coupling makes to the gap is from HSE06 made self-consistent with it.", "In our tests on 16 gaps under 4 eV, HSE06 with the coupling was 0.2 eV narrower than measured on average, and it can be 1 eV narrower in an ionic crystal.", "Coordinates of k are in the reciprocal axes of the conventional cell."], "values": {"band_gap_eV": 3.42, "gap_type": "indirect", "valence_top_at": "Γ", "conduction_bottom_at": "near k = (0.28, 0, −0.04)", "least_direct_gap_eV": 3.46, "least_direct_gap_at": "Γ", "band_gap_with_spin_orbit_eV": 3.3, "least_direct_gap_with_spin_orbit_eV": 3.35}, "structure": {"cell": {"a": 6.052, "b": 10.849, "c": 6.981, "beta": 97.88}, "sites": [["Al", "2a", 0.0867, 0, 0.0215], ["I", "2a", 0.4856, 0.3422, 0.3062], ["Cl", "2a", 0.1888, 0.1272, 0.8224], ["Cl", "2a", 0.1932, 0.8138, 0.9521], ["Cl", "2a", 0.1998, 0.04, 0.315], ["Cl", "2a", 0.2005, 0.3868, 0.4915], ["Cl", "2a", 0.2778, 0.4924, 0.0007], ["Cl", "2a", 0.3053, 0.714, 0.4681]], "relaxed_in": "r²SCAN+rVV10", "starting_structure": "a measured one from the Crystallography Open Database"}, "ground_state": {"method": "r²SCAN+rVV10", "program": "dft", "energy_above_hull_meV_per_atom": 9, "band_gap_eV": 2.51, "band_gap_with_spin_orbit_eV": 2.39, "magnetic_order": "none"}, "notes_on_the_results": {"notes": ["At their nearest, the two edges' k-points lie 0.29 Å⁻¹ apart."]}, "run_times": {"this_property": ["HSE06 single point with band energies, 2 runs (16 atoms, bands at 3 k-points): 70 s (8 k-points) and 2.2 min (24 k-points) on 16 vCPUs.", "HSE06+SOC single point with band energies (16 atoms, 8 k-points, bands at 3 k-points): 10 min on 16 vCPUs (AMD EPYC).", "Together these used 3.6 vCPU-hours."]}}